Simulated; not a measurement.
{"formula": "MnFe5Co6", "space_group": "Immm", "property": "relaxed structure and formation energy", "method": {"name": "r²SCAN", "program": "dft", "known_error": "On magnetic metals in our tests, it missed measured formation enthalpies by 0.08 eV per atom and volumes by 2% on average. Its competing phases and elements may have used one too. Put on one zero, their energies agreed within 0.13 meV per atom in nine of ten, but about one magnetic run in fifty ended in another state."}, "notes": ["A learned potential took the relaxation's first steps, and DFT finished it. No distortion of lower symmetry was looked for, except any that an order of spins or orbitals brings, so the crystal may be unstable against one.", "The hull is built from a list of measured and predicted phases of these elements, in the same method. Most of those were relaxed by a learned potential and then loosely by DFT, which in a few left the potential's cell as it was.", "In our tests the cohesive energies of 22 transition metals missed by 0.4 eV per atom on average, and a compound carries its elements' errors in proportion.", "The states at the Fermi level are averaged over about 0.1 eV.", "A label such as Fe1 counts that element's sites, in the structure's order.", "The formation energy is relative to antiferromagnetic δ-Mn (lower in r²SCAN than its usual form), ferromagnetic bcc Fe and ferromagnetic fcc Co (lower in r²SCAN than its usual form).", "Our list of phases has no other structure of this formula, so none was compared.", "r²SCAN puts the magnetic metals Cr, Fe and Co too low in energy beside many of their compounds, so one that has been made can seem unstable, most of all where that element is among its competing phases. In our tests, the formation energies of CoSb, Co₂P, Zr₂Co, HfCo₂, FeGe, FeSi and Cr₃Si lay about 0.1 to 0.2 eV per atom above measured ones, but those of Pt's alloys with Cr or Fe (CrPt₃, FePt, FePt₃ and Fe₃Pt) lay about as far below.", "r²SCAN can give a metal moments that are too large, or that the real one lacks, and can choose the wrong order."], "structure": {"cell": {"a": 4.023, "b": 5.69, "c": 12.062}, "sites": [["Mn", "2a", 0, 0, 0], ["Fe", "2d", 0.5, 0, 0.5], ["Fe", "4i", 0, 0, 0.3331], ["Fe", "4j", 0.5, 0, 0.1654], ["Co", "4h", 0, 0.2448, 0.5], ["Co", "8l", 0, 0.2526, 0.1685]], "relaxed_in": "r²SCAN", "before_relaxation": {"source": "a calculated one from the Alexandria database", "space_group": "Immm", "cell": {"a": 4.026, "b": 5.725, "c": 12.071}, "sites": [["Mn", "2a", 0, 0, 0], ["Fe", "2d", 0.5, 0, 0.5], ["Fe", "4i", 0, 0, 0.3331], ["Fe", "4j", 0.5, 0, 0.1659], ["Co", "4h", 0, 0.2465, 0.5], ["Co", "8l", 0, 0.2518, 0.1679]]}}, "values": {"formation_energy_eV_per_atom": -0.233, "energy_above_hull_meV_per_atom": 0, "cohesive_energy_eV_per_atom": 4.81, "band_gap_eV": 0.0, "states_at_fermi_level_per_eV_per_atom": 0.18, "unenhanced_sommerfeld_coefficient_mJ_per_K2_per_mol_of_atoms": 0.43, "density_g_per_cm3": 8.27, "volume_Å3_per_atom": 11.5, "magnetic_order": "ferromagnetic", "kind_of_order_is_decided_in_this_method": true, "net_moment_μB_per_formula_unit": 28.72, "dimensions_of_bonding": 3, "is_polar": false, "nearest_neighbours_Å": {"Fe–Co": 2.45, "Mn–Co": 2.48}, "neighbours": {"Mn": "8 Co (4 at 2.48 and 4 at 2.49 Å) and 6 Fe (4 at 2.83 and 2 at 2.84 Å)", "Fe1": "8 Co (4 at 2.45 and 4 at 2.47 Å), 2 Mn at 2.84 Å and 4 Fe at 2.85 Å", "Fe2": "8 Co (4 at 2.45 and 4 at 2.46 Å) and 6 Fe (2 at 2.84 and 4 at 2.85 Å)", "Fe3": "8 Co (2 at 2.45 and 6 at 2.47 Å), 2 Mn at 2.83 Å and 4 Fe (2 at 2.84 and 2 at 2.85 Å)", "Co1": "6 Fe (4 at 2.45 and 2 at 2.47 Å), 2 Mn at 2.48 Å and 6 Co (1 at 2.79, 4 at 2.86 and 1 at 2.90 Å)", "Co2": "7 Fe (2 at 2.45, 2 at 2.46 and 3 at 2.47 Å), 1 Mn at 2.49 Å and 6 Co at 2.81 to 2.87 Å"}, "lowest_mixture_of_other_formulas": [{"formula": "MnFe3Co4", "space_group": "P4/mmm", "share_of_atoms": 0.667, "formation_energy_eV_per_atom": -0.233, "structure_is_from": "Alexandria"}, {"formula": "FeCo", "space_group": "Pm-3m", "share_of_atoms": 0.333, "formation_energy_eV_per_atom": -0.219, "structure_is_from": "the Materials Project"}], "energy_above_that_mixture_meV_per_atom": -5}, "notes_on_the_results": {"notes": ["The relaxed crystal is itself among the listed phases, one from Alexandria."]}, "run_times": {"relaxation_and_ground_state": ["The learned potential PET-OMat, first guess at the structure, which DFT may not use (12 atoms): 6 s on 4 vCPUs (Intel Xeon).", "r²SCAN single point, 33 runs (spin-polarised): from 18 s (12 atoms, 320 k-points, light settings) to 2.2 min (12 atoms, 576 k-points) on 4 vCPUs, summing to 28 min.", "r²SCAN single point, 2 runs (12 atoms, 320 k-points, spin-polarised, light settings): 11 to 13 s each on 16 vCPUs (AMD EPYC).", "r²SCAN single point, 2 runs (spin-polarised, light settings): 4 s (48 atoms, 108 k-points) and 4 s (24 atoms, 240 k-points) on one H100 GPU.", "r²SCAN relaxation, 4 runs (spin-polarised): from 48 s (12 atoms, 243 k-points, 6 steps) to 98 s (24 atoms, 144 k-points, 5 steps) on 4 vCPUs (Intel Xeon 6975P-C), summing to 4.1 min.", "r²SCAN relaxation (24 atoms, 140 k-points, spin-polarised, 8 steps): 75 s on 16 vCPUs (Intel Xeon).", "r²SCAN single point, 5 runs (12 atoms, 320 k-points, spin-polarised, light settings): 51 s to 3.1 min each on 16 vCPUs (AMD EPYC), summing to 11 min.", "r²SCAN single point, 8 runs (spin-polarised, light settings): from 46 s (12 atoms, 320 k-points) to 3.0 min (24 atoms, 160 k-points) on one H100 GPU, summing to 13 min.", "r²SCAN single point (12 atoms, 320 k-points, spin-polarised, light settings): 6.1 min on 4 vCPUs (Intel Xeon Platinum 8488C).", "r²SCAN single point, 4 runs (24 atoms, 160 k-points, spin-polarised, light settings): 5.4 to 9.1 min each on 32 vCPUs, summing to 27 min.", "r²SCAN single point, with its SCF unconverged, 15 runs (spin-polarised, light settings): from 3.6 min (12 atoms, 320 k-points) to 25 min (24 atoms, 160 k-points) on 4 vCPUs, summing to 3.2 h.", "r²SCAN single point with band energies (12 atoms, 576 k-points, bands at 249 k-points, spin-polarised): 1.8 min on 4 vCPUs (Intel Xeon).", "Together these used 33 vCPU-hours and 13 min of an H100."]}}